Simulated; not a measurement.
{"formula": "Nb5Bi", "space_group": "Cmmm", "property": "surface energy and work function", "of": {"face": "(1 1 0)", "terminations": ["Nb, with Nb at 0.71 Å, Nb at 1.43 Å, Nb at 2.15 Å and Nb at 2.86 Å beneath it as cut", "Bi, with Nb at 0.77 Å beneath it as cut"]}, "method": {"name": "r²SCAN on a slab", "program": "dft", "known_error": "In our r²SCAN tests, work functions were 0.2 eV too low on average and up to 0.7 (37 faces of 16 crystals), and five elements' mean surface energies within 21% of measurement; compounds' are untested."}, "notes": ["The surface stress is rough: in our test on one face of a metal, it went from 0.8 to 1.9 N/m with the mesh and the thickness.", "The cut breaks 30.9 Nb–Nb (2.93 to 3.37 Å) and 23.2 Nb–Bi (2.92 to 3.24 Å) bonds per nm², for the two new faces together.", "The slab's two sides differ, so its energy and stress are their means, and any pair of numbers is in the order of the terminations.", "The slab is bare and stoichiometric. A learned potential (PET-OMat) chose its cut and starting positions, from which r²SCAN relaxed it, with its middle held. A reconstruction may have been missed, and no other thickness was tried.", "The values leave out spin–orbit coupling."], "values": {"mean_surface_energy_J_per_m2": 1.81, "work_function_eV": [3.99, 4.25], "mean_tensile_surface_stress_averaged_over_directions_N_per_m": 3.3, "outer_atoms_move_out_from_slab_middle_A": [{"Nb": -0.28}, {"Bi": 0.09}]}, "structure": {"cell": {"a": 4.649, "b": 13.854, "c": 3.543}, "sites": [["Nb", "2a", 0, 0, 0], ["Nb", "4i", 0, 0.3242, 0], ["Nb", "4j", 0, 0.1631, 0.5], ["Bi", "2c", 0.5, 0, 0.5]], "relaxed_in": "r²SCAN", "starting_structure": "a calculated one from the Alexandria database", "slab": {"atoms": 24, "thickness_A": 17.6, "surface_cell": {"a": 3.54, "b": 7.31, "gamma": 90.0}}}, "ground_state": {"method": "r²SCAN", "program": "dft", "energy_above_hull_meV_per_atom": 55, "magnetic_order": "none"}, "notes_on_the_results": {"notes": ["Another cut of this face gives 1.7 J/m²."]}, "run_times": {"this_property": ["The learned potential PET-OMat, first guess at the structure, which DFT may not use (6 atoms): 11 s on 4 vCPUs (Intel Xeon).", "The learned potential PET-OMat, screening and relaxations of candidate slabs, 3 runs (at most 112 atoms): from 49 s (1 face) to 3.2 min (13 faces) on 16 vCPUs (AMD EPYC), summing to 5.0 min.", "r²SCAN relaxation in a fixed cell (12 atoms, 88 k-points, cell with vacuum, 4 steps): 31 s on 4 vCPUs (Intel Xeon 6975P-C).", "r²SCAN relaxation in a fixed cell, 4 runs (cell with vacuum): from 35 s (24 atoms, 55 k-points, 6 steps) to 87 s (30 atoms, 44 k-points, 6 steps) on 16 vCPUs (AMD EPYC), summing to 4.6 min.", "r²SCAN single point, 5 runs: from 45 s (12 atoms, 192 k-points, cell with vacuum) to 3.2 min (48 atoms, 64 k-points, cell with vacuum) on 4 vCPUs, summing to 8.5 min.", "r²SCAN single point, 5 runs: from 8 s (6 atoms, 1,920 k-points) to 1.7 min (60 atoms, 48 k-points, cell with vacuum) on 16 vCPUs, summing to 4.5 min.", "Together these used 4.4 vCPU-hours.", "These runs were for 5 cuts of its faces together."]}}